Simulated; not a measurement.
{"property": "core-level binding energies and their shifts (XPS)", "surface": "bare CoSi₂(111), ending in a Si–Co–Si trilayer", "species": "GeH4 (germane), after a reaction on the surface. It is split into GeH2 (bonded to the surface's Co and Si) and 2 × H (bonded to the surface's Si). Within the adsorbate 2 Ge–H bonds opened.", "structure_from": "r²SCAN+rVV10 in our DFT code relaxed it, after a search with a learned potential. That search was for the whole adsorbate and met this product on the way, so other products may lie lower, and the barrier to it wasn't calculated. In that functional it lies at -1.32 eV from the clean slab and the free adsorbate.", "series": ["Core levels of the products of the adsorption of the hydrides of Ge, As, Se and Br on bare CoSi₂(111), ending in a Si–Co–Si trilayer, changing the element", "Core levels of the products of the adsorption of the compounds MH4 on bare CoSi₂(111), ending in a Si–Co–Si trilayer, changing the central atom M", "Core levels of the products of the adsorption of GeH4 on bare silicides and aluminides, changing the compound"], "slab": "The slab was cut from the bulk crystal, with 3 Si–Co–Si trilayers. The lowest is held at the bulk's places. Here its cell has 54 Si, 27 Co, Ge and 4 H in all, on 1.10 nm², which makes 0.91 of the added species per nm².", "definition": "A binding energy is the energy that takes one electron out of that atom's core shell, with the other electrons relaxed and the nuclei held, as in the main line of an X-ray photoelectron spectrum (XPS). It counts from the Fermi level. For a shift from a gas, the clean face's work function is added. A shift is this line less the other, so that a positive one is a higher binding energy. Its initial-state part is the change in the depth of the shell's Kohn–Sham level without a hole, and its final-state part is the rest, which is negative where the hole is better screened. Satellites, multiplets and vibrations are left out.", "method": "Plane-wave PAW DFT in VASP 6.6.1, in r²SCAN, RPBE and PBEsol, all on that one structure, with a cutoff of 450 eV, real-space projectors, Gaussian smearing of 0.15 eV, a shifted 3×3 mesh, and the Coulomb kernel cut off across the vacuum. The PAW files are Si_GW, Co, Ge_d and H. Each energy is the difference of two self-consistent total energies, with and without the hole (ΔSCF). The hole is spherical and has no spin, and the rest of the core is frozen. The runs have no spin. The electron goes to the Fermi level. Our own classical correction, for a charge and its mirror image with the calculated dipole, takes out the repulsion of the hole's periodic images. Ge's 3d shell is in the valence, so a hole in its 3p shell stands in for one in 3d. Charges are Bader's, from critic2, and count the hole's own. They're only a rough guide to a shift, since a hole makes its atom's basin swell, and the border between two atoms of one element moves easily. So a species' gain of Bader electrons overstates what the hole draws from the slab, most of all where its atom is bonded to the surface. A bond here is a distance within about 0.4 Å of the sum of two covalent radii.", "scale": "The calculation gives only differences, so each functional is made to match one measured line of each element, which no shift depends on: Ge 3d5/2 at 36.85 eV in GeH4 gas (our estimate from the unresolved doublet's 36.9 eV in Perry and Jolly, 1973, on a later calibration); Si 2p3/2 at 107.1 eV in SiH4 gas (our estimate from the 107.3 eV that Ozaki et al., 2016 give for Si 2p, which we take for the doublet's centre); Co 2p3/2 at 778.06 eV from the Fermi level in CoTe₂ (as given by Shelke et al., 2025).", "known_errors": "Our lab check was on faces of metals, clean and with atoms or small molecules. r²SCAN missed 19 measured shifts of the substrate's own top atoms by 0.07 eV on average, or 20% of their mean size (RPBE by 0.06 eV and PBEsol by 0.06 eV), and by 0.1 at most, and had the right sign in 15 of the 15 of 0.2 eV or more. It missed 34 binding energies by 0.20 eV on average, or 0.05% (RPBE by 0.26 eV and PBEsol by 0.27 eV), and by 0.7 at most. In a change of those from one species or surface to another it missed by 0.29 eV, or 23% of the changes' mean size. That met our own marks. It had no case like this one, with such a species on this sort of substrate, so these values' errors may be larger. The scale of Co is set in a metallic crystal, and carries over to other materials less well. On such scales r²SCAN's binding energies of gases were off from measurements by -0.1 to +0.1 eV for Sn, -1.2 to -0.3 eV for Ti, -1.1 to -0.3 eV for Cr, +0.3 to +0.4 eV for Fe and +0.2 to +0.9 eV for Co (at most 0.3%), and no other element was tested. A distance between such a line and another element's has that error too, and shifts between like compounds should be surer. On the molecules by which we chose the PAW files, r²SCAN's shifts differed on average from those of all-electron PySCF, whose whole core relaxes, by 0.04 eV for Ge (1%; 5 molecules; 0.10 eV in the final-state part alone), 0.18 eV for Si (7%; 6 molecules; 0.11 eV in the final-state part alone) and 0.04 eV for Co (5%; 2 molecules; 0.17 eV in the final-state part alone). In tests on Al, Cu or Ru, a line moved by 0.02 eV on average and 0.07 at most with the holes twice as far apart, at the same coverage (6 holes, in PBEsol); by 0.01 eV on average and 0.02 at most with a finer k-mesh (6 holes, in PBEsol); by 0.04 eV on average and 0.14 at most with a cutoff of 600 eV and exact projectors (6 holes, in r²SCAN). At the top of a tall species the holes' distance moved one by 0.11 eV. No thicker slab of a metal was tested. No shift of a surface species from a free molecule was checked against measurements, and such a one also has the error of the face's vacuum level. The lines are for this coverage, and include the field of the species in the other cells. In three PBEsol tests outside metals, a quarter of the coverage moved a line by 0.14 to 0.37 eV, or 14 to 27% of the species' change to the vacuum level. A line also depends on its structure: bonds 0.02 Å shorter moved one molecule's Hf 4f by 0.22 eV.", "substrate": {"about": "Its own lines are of a hole in a supercell of 81 atoms of the bulk crystal, at the slab's calculated lattice. The scales' crystals have lattices of their own, so even a pure metal's line can differ a little from the one that sets its scale.", "binding_energy_eV": {"Co 2p3/2": {"r²SCAN": 778.54, "RPBE": 778.61, "PBEsol": 778.59}, "Si 2p3/2": {"r²SCAN": 99.39, "RPBE": 99.5, "PBEsol": 99.58}}, "clean_face's_work_function_eV": {"r²SCAN": 5.29, "RPBE": 5.06, "PBEsol": 5.2}, "work_function_with_the_species_in_r²SCAN_eV": 4.82}, "lines": [{"line": "Ge 3d5/2", "atom": "Ge1", "which_is": "Ge in GeH2, bonded to 2 H, and to Co and Si of the surface", "atoms_like_it_with_itself": 1, "bond_lengths_ang": {"H": [1.53, 1.53], "surface Co": [2.29], "surface Si": [2.53]}, "height_over_the_clean_face's_outermost_heavy_atom_ang": 1.7, "binding_energy_eV": {"r²SCAN": 29.6, "RPBE": 29.68, "PBEsol": 29.64}, "shifts": [{"from": "free GeH4's Ge bonded to 4 H", "eV": {"r²SCAN": -1.96, "RPBE": -2.11, "PBEsol": -2.01}, "initial-state_part_in_r²SCAN_eV": 1.47, "final-state_part_in_r²SCAN_eV": -3.43}], "in_r²SCAN": {"bader_charge_without_and_with_the_hole_e": [0.86, 0.61], "species'_gain_of_bader_electrons_with_the_hole": 1.03, "correction_for_the_hole's_images_already_included_eV": -0.01}}, {"line": "Si 2p3/2", "atom": "Si2", "which_is": "surface Si bonded to H, 3 Co and 2 Si, and to Ge of the species", "atoms_like_it_with_itself": 1, "bond_lengths_ang": {"H": [1.61], "Co": [2.25, 2.25, 2.3], "Si": [2.54, 2.56], "species Ge": [2.53]}, "height_over_the_clean_face's_outermost_heavy_atom_ang": -0.1, "binding_energy_eV": {"r²SCAN": 99.41, "RPBE": 99.5, "PBEsol": 99.57}, "shifts": [{"from": "the substrate's own line", "eV": {"r²SCAN": 0.02, "RPBE": 0.0, "PBEsol": 0.0}, "initial-state_part_in_r²SCAN_eV": -0.02, "final-state_part_in_r²SCAN_eV": 0.04}], "in_r²SCAN": {"bader_charge_without_and_with_the_hole_e": [0.89, -0.15], "correction_for_the_hole's_images_already_included_eV": 0.0}}, {"line": "Co 2p3/2", "atom": "Co3", "which_is": "surface Co bonded to 7 Si, and to Ge of the species", "atoms_like_it_with_itself": 1, "bond_lengths_ang": {"Si": "2.27 to 2.39", "species Ge": [2.29]}, "height_over_the_clean_face's_outermost_heavy_atom_ang": -0.5, "binding_energy_eV": {"r²SCAN": 778.64, "RPBE": 778.69, "PBEsol": 778.67}, "shifts": [{"from": "the substrate's own line", "eV": {"r²SCAN": 0.1, "RPBE": 0.08, "PBEsol": 0.08}, "initial-state_part_in_r²SCAN_eV": 0.14, "final-state_part_in_r²SCAN_eV": -0.04}], "in_r²SCAN": {"bader_charge_without_and_with_the_hole_e": [-1.06, -0.78], "correction_for_the_hole's_images_already_included_eV": 0.0}}, {"line": "Si 2p3/2", "atom": "Si4", "which_is": "surface Si bonded to H, 3 Co and 3 Si", "atoms_like_it_with_itself": 1, "bond_lengths_ang": {"H": [1.5], "Co": [2.28, 2.3, 2.31], "Si": [2.54, 2.59, 2.59]}, "height_over_the_clean_face's_outermost_heavy_atom_ang": 0.0, "binding_energy_eV": {"r²SCAN": 98.97, "RPBE": 99.09, "PBEsol": 99.17}, "shifts": [{"from": "the substrate's own line", "eV": {"r²SCAN": -0.42, "RPBE": -0.41, "PBEsol": -0.41}, "initial-state_part_in_r²SCAN_eV": -0.46, "final-state_part_in_r²SCAN_eV": 0.04}], "in_r²SCAN": {"bader_charge_without_and_with_the_hole_e": [1.0, -0.05], "correction_for_the_hole's_images_already_included_eV": 0.0}}], "agreement_of_the_functionals": {"shifts_whose_sign_they_agree_on": 2, "shifts_whose_sign_they_disagree_on": 0, "other_shifts_within_0.1_eV_of_zero_in_one_or_more": 2, "their_mean_span": "0.05 eV, or 8% of the shifts' mean size"}, "clean_face's_top_atoms'_binding_energies_in_r²SCAN_eV": ["Si bonded to 3 Co and 3 Si, 0.0 Å deep: 98.54", "Co bonded to 7 Si, 0.7 Å deep: 778.24", "Si bonded to 4 Co and 3 Si, 1.4 Å deep: 99.23", "Si bonded to 4 Co, 2.9 Å deep: 99.33"], "structure": {"about": "In Å, with z along the outward normal. The atoms with lines are numbered, and the rest of the species and the slab's nearest atoms follow.", "cell_ang": [[11.259, 0.0, 0.0], [-5.629, 9.75, 0.0], [0.0, 0.0, 21.0]], "atoms": ["Ge1 0.00 0.00 0.00", "Si2 1.66 -0.68 -1.78", "Co3 -0.31 0.42 -2.23", "Si4 -0.31 2.67 -1.73", "H -0.39 -1.29 0.74", "H 0.42 1.06 1.03", "H -0.24 3.03 -0.28", "H 1.76 -0.63 -0.17", "Co 1.58 -2.81 -2.49", "Co 3.48 0.44 -2.48", "Si -2.24 -0.66 -1.73", "Co -2.21 3.69 -2.49", "Co 1.61 3.71 -2.48", "Si 1.55 1.52 -3.11", "Si -2.15 1.51 -3.15", "Si -0.30 -1.71 -3.17", "Si -0.29 0.45 -4.62", "Si -0.29 4.77 -3.16", "Si 3.50 -1.74 -3.18"]}, "run_times": ["the ground state of a slab in VASP, in PBEsol and then RPBE and then r²SCAN (86 atoms): 1,499 s on 16 vCPUs (Intel Xeon).", "a core hole of a slab in VASP, in PBEsol and then RPBE and then r²SCAN, 4 runs (86 atoms): 932 to 1,463 s each on 16 vCPUs (AMD EPYC, Intel Xeon)."]}